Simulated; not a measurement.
{"title": "Electromigration: the electrons' wind on dissolved Zr as it jumps into a vacancy of Rh", "method": "Plane-wave PAW DFT, at 570 eV with a Fermi–Dirac smearing of 0.1 eV and no spin–orbit coupling, in a cell of 64 sites at the cold lattice. r²SCAN relaxed this named jump's ends, from shaken starts, and its path, by a nudged elastic band of five images, and searched its start and top for lower electronic states. Other routes through the crystal weren't searched here. On a spline through that band, and with no further relaxation, 9 images (half of them by symmetry) gave self-consistent Hamiltonians on 5×5×5 k-points, which the program projected on s, p and d orbitals on 2×2×2. The highest energy is that of a parabola through the top three. The wind is from our own script, and not from that program. It sets each Hamiltonian into the infinite crystal, solves for the scattered waves at the Fermi level (broadened by 0.06 eV) to all orders, fills them as a current would with one relaxation time for all, and sums their work on the atom and its yielding neighbours. Between images it interpolates the Hamiltonians by a cubic, and takes more points of that wherever the force peaks. PBEsol, RPBE and LAK take the same path, scaled to each one's own volume of the crystal, and start from the same spin state. This is a jump in the bulk, whereas atoms in a thin line mostly move along its boundaries and faces. LAK's energies aren't given.", "our tests": "From cells of 64 sites to ones of 108 or 125, r²SCAN's K changed by 1 to 11% for the own atoms of Al, Cu and Mo, by 9 µΩ·cm (over half of a value near zero) for Rh's, and by 40% for Ni in NiAl. From about 100 sites to twice as many, it changed by 7% for that jump and by 4% for one of Al in CuAl2. Twice as many images changed it by 2% or less for Mn in Cu and Nb in Al3Nb, by 3 and 12 µΩ·cm (17% and nearly all, of values near zero) for Ir in IrAl and Rh in RhSi, and by 6 to 48% for Co in Cu, Rh, Ir, W and Co2Si, whose electronic state seems to switch on the way. A band of 11 images changed it by at most 5% in five crooked jumps, and twice the broadening raised Mo's by 11%. On unrelaxed jumps in PBEsol, a rough second route through the program's own linear response gave the force at the top within about 15% in Cu and Al and 35% in Mo. The single relaxation time is untested, and matters most where electrons and holes nearly cancel.", "lab check": "This method missed its lab check. Against 14 firmly measured effective charges times resistivities, nearly all in noble or simple metals, the main method had the wrong sign in 1 (sodium, whose cold cell distorted), and erred by a factor of 1.7 on average, with a wrong sign counted as tenfold. Against 14 less certain ones it had the wrong sign in 4, and the factor was 3.3. In transition metals its sign was wrong in 3 of 4. Most measurements include the direct force, and laboratories differ severalfold. We found none for Ru, Mo, Rh, Ir, W or a compound.", "host": {"formula": "Rh", "structure": "fcc", "space group": "Fm-3m (225)", "a, b and c in r²SCAN, Å": [3.802, 3.802, 3.802]}, "jump": {"sites": "from the Rh site to another", "length, Å": 2.69, "in units of a, b and c": [0.0, 0.5, 0.5]}, "result": {"about": "K is the current's work over the whole jump, divided by the jump's length, the charge e and the current density. It's negative where the atom is pushed along the electrons' flow, towards the anode, and K over the metal's resistivity is the wind's part of this jump's effective charge Z*. The field's direct force isn't in it. An element's measured Z* combines all the jumps that carry it through the crystal, and a solute's also has the flow of vacancies around it.", "the wind's coefficient K, in µΩ·cm, for a current along the jump": {"r²SCAN": 65, "PBEsol": 68, "RPBE": 68, "LAK": 60}, "K with the Fermi level 0.05 eV lower and higher, in r²SCAN": [67, 63], "direction": "As calculated, with the current along the jump, the wind pushes it against the electrons' flow in each method, and their range is 12% of their mean. K's real sign may be the opposite, since this method often had the wrong sign against the few, uncertain measurements in transition metals.", "the size of its mean force at 10 MA/cm², in r²SCAN, eV/µm": 0.065, "the highest energy over the start, with no current, eV": {"r²SCAN": 0.87, "PBEsol": 0.89, "RPBE": 0.81}, "rates": {"about": "The common logarithm of (kT/h) exp(−E/kT), per second, for this jump once the vacancy is there, with the highest energy as E. The prefactor is assumed, so it may be a power of ten or two off. In our tests, larger cells changed such barriers by up to 7%, or by up to about 2.5 powers of ten at 105 °C.", "105 °C": {"r²SCAN": 1.3, "PBEsol": 1.0, "RPBE": 2.1}, "400 °C": {"r²SCAN": 6.6, "PBEsol": 6.5, "RPBE": 7.1}}}, "along the path, in r²SCAN": {"the atom's progress along the jump at each image, Å": [0.19, 0.45, 0.74, 1.04, 1.34, 1.65, 1.95, 2.24, 2.5], "energy at each image, eV": [0.0, 0.13, 0.43, 0.74, 0.87, 0.74, 0.43, 0.13, 0.0], "K in each stretch between images, µΩ·cm": [113, 80, 48, 67, 67, 49, 80, 112], "its nearest atoms in r²SCAN, Å": {"at the start": ["4 Rh at 2.66", "2 Rh at 2.71", "4 Rh at 2.79", "1 Rh at 2.86"], "at the top": ["4 Rh at 2.51", "4 Rh at 2.97"]}, "the whole defect's resistivity, µΩ·cm per at.%": {"by our script, with Ziman's formula, along the jump": {"at the start": 4.66, "at the middle image": 5.27}, "at the start, as a mean over directions": {"by that formula": 5.23, "by the program's own solver, in r²SCAN": 5.25}}}, "series": ["The electrons' wind on dissolved Zr in conductors for wiring", "The electrons' wind on atoms that jump 2.69 Å into a vacancy of Rh"], "structures, in r²SCAN": {"crystal": {"primitive vectors, Å": [[0.0, 1.9011, 1.9011], [1.9011, 0.0, 1.9011], [1.9011, 1.9011, 0.0]], "atoms, Å": ["Rh 0 0 0"], "supercell, in primitive vectors": [[4, 0, 0], [0, 4, 0], [0, 0, 4]]}, "the jump's two sites, Å": [[0.0, 0.0, 0.0], [0.0, 1.9011, 1.9011]], "the atom and its nearest at the start, from its first site": ["Zr 0 0.135 0.135", "Rh 1.964 0.004 1.925", "Rh 1.964 1.925 0.004", "Rh -1.964 0.005 1.926", "Rh -1.964 1.926 0.004", "Rh 0 -1.906 1.921", "Rh 0 1.921 -1.906", "Rh -1.904 -1.9 0.005", "Rh -1.904 0.005 -1.9", "Rh 1.904 0.004 -1.9", "Rh 1.904 -1.901 0.004", "Rh 0 -1.888 -1.887", "Rh 0 0.017 3.763", "Rh 0 3.763 0.017", "Rh -3.803 -0.001 -0.002", "Rh 3.804 -0.002 -0.002", "Rh 0 -3.786 -0.001", "Rh 0 -0.002 -3.786"], "the atom and its nearest at the top, from its first site": ["Zr 0 0.951 0.95", "Rh 2.083 1.942 -0.041", "Rh 2.083 -0.042 1.942", "Rh -2.083 -0.041 1.942", "Rh -2.083 1.943 -0.041", "Rh 0 1.882 -1.865", "Rh 0 0.02 3.766", "Rh -0.001 -1.865 1.881", "Rh 0.001 3.766 0.02", "Rh -1.876 0.006 -1.854", "Rh 1.876 1.895 3.755", "Rh -1.877 -1.855 0.006", "Rh 1.877 3.756 1.895", "Rh -1.877 1.896 3.756", "Rh 1.877 0.006 -1.855", "Rh -1.877 3.757 1.895", "Rh 1.877 -1.856 0.006", "Rh 0 3.776 3.776", "Rh 0 -1.875 -1.874"]}, "run_times": ["r²SCAN relaxation of the perfect crystal (1 atoms): 4 s on 8 vCPUs (AMD EPYC).", "r²SCAN relaxations and nudged elastic band in the DFT code (63 atoms): 7,062 s on 16 vCPUs (Intel Xeon Platinum 8488C).", "r²SCAN single points along a jump, with their models in local orbitals, in the DFT code (63 atoms): 1,315 s on 16 vCPUs (Intel Xeon 6975P-C).", "PBEsol stresses of the perfect crystal, for its volume, in the DFT code (1 atoms): 6 s on 8 vCPUs (AMD EPYC).", "PBEsol single points along a jump, with their models in local orbitals, in the DFT code (63 atoms): 1,239 s on 16 vCPUs (Intel Xeon).", "RPBE stresses of the perfect crystal, for its volume, in the DFT code (1 atoms): 6 s on 8 vCPUs (AMD EPYC).", "RPBE single points along a jump, with their models in local orbitals, in the DFT code (63 atoms): 552 s on 16 vCPUs (AMD EPYC).", "LAK stresses of the perfect crystal, for its volume, in the DFT code (1 atoms): 7 s on 8 vCPUs (AMD EPYC).", "LAK single points along a jump, with their models in local orbitals, in the DFT code (63 atoms): 788 s on 16 vCPUs (AMD EPYC).", "r²SCAN residual resistivity in the DFT code (63 atoms): 210 s on 16 vCPUs (Intel Xeon 6975P-C)."]}